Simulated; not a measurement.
{"formula": "Sr3In2As4", "space_group": "Pnnm", "property": "lattice thermal conductivity", "of": {"temperature_K": 600}, "method": {"name": "the phonons' Boltzmann equation with three-phonon, four-phonon and isotope scattering, and wave-like tunnelling between branches, on forces from r²SCAN+rVV10", "program": "The DFT code, phono3py 4.13 and FourPhonon 1.3, with our own scripts for the force constants", "known_error": "In our test of r²SCAN near 300 K on 44 crystals that are bonded in three dimensions, it lay typically 13% above single crystals' measured values and 50% above polycrystals', and one in ten was off by a factor of 2."}, "notes": ["The crystal is taken as perfectly ordered, and any mixing of its elements on one kind of site, as in a solid solution, would usually lower the conductivity, and greatly if their masses differ widely.", "The conductivity is a mean over directions, for the perfect lattice as it is at 0 K, whether or not that survives to this temperature.", "The force constants were fitted to the forces in 78 randomly displaced supercells, with Born charges found by perturbation theory with r²SCAN.", "The strongest bonds set the cubic forces' share, which says little of a loosely held atom.", "The carriers' medians are weighted by the heat that each mode carries, and that of the free path needn't be the product of the other two. These medians follow whichever modes still carry the heat, so more scattering can raise them.", "The carriers' speed along a direction is only its part that way, and the figures that name no direction are of the mean.", "Branches are counted from the lowest at each wavevector.", "The phonons' mesh has 405 wavevectors, and a listed mode's share of the heat is that of all its equivalent wavevectors together. The modes nearest Γ also stand for the longer waves that the mesh misses, so their shares, and those of the lowest frequencies, depend on the mesh.", "Tunnelling between branches is in the conductivity, and is left out of the shares of the heat and of the medians.", "An element's sites are numbered in the order in which the structure lists them.", "Wavevectors q are in the reciprocal axes of the conventional cell."], "caution": "The crystal's structure or ground state is in some doubt; see the notes after the results.", "structure": {"cell": {"a": 6.951, "b": 16.661, "c": 4.433}, "sites": [["Sr", "2a", 0, 0, 0], ["Sr", "4g", 0.2914, 0.1982, 0], ["In", "4g", 0.1363, 0.4144, 0], ["As", "4g", 0.2384, 0.8327, 0], ["As", "4g", 0.2431, 0.569, 0]], "relaxed_in": "r²SCAN+rVV10", "starting_structure": "a calculated one from the Alexandria database"}, "values": {"conductivity_W_per_m_K": 1.1, "conductivity_by_axis_W_per_m_K": {"a": 0.77, "b": 0.88, "c": 1.7}, "isotopically_pure_conductivity_W_per_m_K": 1.1, "conductivity_in_100_nm_grains_W_per_m_K": 0.91, "conductivity_by_axis_within_one_100_nm_grain_W_per_m_K": {"a": 0.62, "b": 0.75, "c": 1.4}, "frequency_below_which_heat_is_carried_in_100_nm_grains_cm-1": {"50%": 47, "90%": 123}, "percent_of_heat_by_the_lowest_three_branches_in_100_nm_grains": 46, "lattice_thermal_diffusivity_mm2_per_s": 0.77, "isochoric_heat_capacity_MJ_per_m3_K": 1.44, "heat_carriers": {"median_free_path_nm": 14, "median_speed_km_per_s": 2.0, "median_lifetime_ps": 5.6, "percent_of_heat_capacity_that_carries_half_the_heat": 0.83}, "heat_carriers_along_the_best_direction": {"median_speed_km_per_s": 1.8, "median_lifetime_ps": 4.8, "percent_of_heat_capacity_that_carries_half_the_heat": 0.69}, "heat_carriers_along_the_worst_direction": {"median_speed_km_per_s": 1.4, "median_lifetime_ps": 6.1, "percent_of_heat_capacity_that_carries_half_the_heat": 0.39}, "frequency_below_which_heat_is_carried_cm-1": {"50%": 39, "90%": 110}, "percent_of_heat_by_frequency_cm-1": {"0 to 20": 16, "20 to 40": 34, "40 to 60": 20, "60 to 80": 11, "80 to 100": 6, "100 to 120": 4, "120 to 140": 4, "over 140": 5}, "percent_of_heat_by_branch": {"1": 19, "2": 20, "3": 15, "4": 9, "5": 8, "6": 2, "7 to 54": 28}, "modes_that_carry_the_most_heat": [{"branch": 3, "at": "q = (0, 0, 1/15)", "equivalent_wavevectors": 2, "frequency_cm-1": 22, "speed_km_per_s": 4.3, "lifetime_ps": 36, "percent_of_heat": 4.6}, {"branch": 3, "at": "q = (1/9, 0, 1/15)", "equivalent_wavevectors": 4, "frequency_cm-1": 30, "speed_km_per_s": 4.1, "lifetime_ps": 15, "percent_of_heat": 3.3}, {"branch": 2, "at": "q = (1/9, 0, 0)", "equivalent_wavevectors": 2, "frequency_cm-1": 14, "speed_km_per_s": 2.5, "lifetime_ps": 70, "percent_of_heat": 3.2}, {"branch": 1, "at": "q = (0, 0, 1/15)", "equivalent_wavevectors": 2, "frequency_cm-1": 13, "speed_km_per_s": 2.5, "lifetime_ps": 71, "percent_of_heat": 3.1}, {"branch": 2, "at": "q = (1/9, 1/3, 1/15)", "equivalent_wavevectors": 8, "frequency_cm-1": 23, "speed_km_per_s": 2.2, "lifetime_ps": 17, "percent_of_heat": 2.2}, {"branch": 4, "at": "q = (1/9, 1/3, 0)", "equivalent_wavevectors": 4, "frequency_cm-1": 33, "speed_km_per_s": 3.5, "lifetime_ps": 11, "percent_of_heat": 2.0}, {"branch": 2, "at": "q = (0, 1/3, 1/15)", "equivalent_wavevectors": 4, "frequency_cm-1": 20, "speed_km_per_s": 2.3, "lifetime_ps": 24, "percent_of_heat": 2.0}, {"branch": 5, "at": "q = (1/9, 1/3, 1/15)", "equivalent_wavevectors": 8, "frequency_cm-1": 41, "speed_km_per_s": 3.8, "lifetime_ps": 5.0, "percent_of_heat": 1.9}], "heat_capacity_weighted_anharmonic_linewidth_percent_of_frequency": 3.4, "cubic_forces_at_classical_thermal_displacements_percent_of_harmonic": 28, "four_phonon_percent_of_heat_carrying_phonons_scattering": 15, "tunnelling_percent_of_conductivity": 17}, "ground_state": {"method": "r²SCAN+rVV10", "program": "dft", "energy_above_hull_meV_per_atom": 0, "magnetic_order": "none"}, "notes_on_the_results": {"notes": ["The conductivity would be 16% higher without four-phonon scattering, and 1% lower in the relaxation-time approximation.", "Our own correction for the longest sound waves, which phono3py's mesh samples poorly, gives 11% of the conductivity.", "The grains' walls are taken to scatter every phonon. The conductivity in grains includes 0.19 W/(m K) of tunnelling, which was calculated again with the walls' scattering added to the modes' widths. The values by axis within one grain include tunnelling.", "Tunnelling isn't calculated again for the mean values without four-phonon scattering and with one isotope of each element, but is held at 0.19 W/(m K).", "By the fitted force constants, the lowest optical mode at Γ is 33 cm⁻¹, moving the atoms mostly along a, with 43% of its kinetic energy on As (25% on As2 and 18% on As1), 39% on In and 18% on Sr (16% on Sr1); and the lowest mode of the waves that double the cell, at q = (0, 1/2, 0), is 21 cm⁻¹, moving the atoms mostly along a, with 38% of its kinetic energy on As (20% on As2 and 18% on As1), 31% on Sr (19% on Sr2 and 12% on Sr1) and 31% on In. Under 40 cm⁻¹ the fit can be off by tens of cm⁻¹, and can hide a weak instability. A mode can be low because its atoms are heavy, so these shares needn't show which atom is held most loosely.", "A separate calculation of its harmonic spectrum, by frozen waves, found no imaginary mode at its own wavevectors.", "The remaining notes are on the crystal's structure and ground state.", "Learned potentials relaxed some other structures of this formula and put them higher, and DFT didn't calculate them, so one may still be lower.", "At its size, the gap in r²SCAN+rVV10 is typically 20 to 40% too narrow, by our tests, and can be under half the real one."]}, "run_times": {"this_property": ["Drawing of randomly displaced supercells: 2 s on 4 vCPUs (AMD EPYC).", "r²SCAN+rVV10 single point, 82 runs: from 5 s (54 atoms, 4 k-points) to 83 s (90 atoms, 8 k-points) on 16 vCPUs, summing to 37 min.", "r²SCAN DFPT permittivity and Born charges with their ground state (18 atoms, 84 k-points, further k-points of its own for the field's response): 3.5 min on 16 vCPUs (Intel Xeon).", "phono3py and FourPhonon, phonon Boltzmann transport with three-phonon scattering and randomly sampled four-phonon processes, after a fit of force constants to given forces (18 atoms, 405 three-phonon q-points): 3.7 min on 16 vCPUs (AMD EPYC).", "Together these used 12 vCPU-hours."]}}